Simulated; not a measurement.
{"formula": "C4H9N4Sb", "space_group": "P-1", "property": "electric field gradients and quadrupole couplings", "method": {"name": "r²SCAN+rVV10", "program": "dft", "known_error": "In our tests on 74 crystals, 83 quadrupole couplings of various elements lay typically 10% from the measured ones, and within 25% four times in five, though small ones can be far off."}, "notes": ["The gradients are for atoms at rest. Vzz is the tensor's principal value of largest size. A coupling is the size of eQVzz/h, for the isotope's tabulated quadrupole moment Q (Stone, IAEA, INDC(NDS)-0833, 2021). A site's number counts its element's sites in the structure's order.", "Spin–orbit coupling is left out, which can move the gradients at and beside Sb. In our tests it moved some heavy elements' by next to nothing, and Bi's in Bi₂Se₃ by over half.", "Our tests had no ²H, and no ¹⁴N in a molecule. Where water or a CH₃, NH₃ or NH₄ group turns, a measured coupling is an average, and can be far smaller.", "The remaining notes are on the crystal's structure and ground state.", "r²SCAN makes azides too stable beside N₂. So an azide can seem stable though the real one would release energy by giving off N₂.", "In a crystal of molecules, the gap in r²SCAN+rVV10 was typically 35 to 45% narrower than by G₀W₀ in our tests."], "caution": "Some of these results are doubtful; see the notes after them.", "values": {"sites": {"Sb": {"Vzz_1e21_V_per_m2": -44.7, "asymmetry": 0.28, "Vzz_axis": "at 40° to its shortest bond (to N)", "isotope": "121Sb", "quadrupole_coupling_size_MHz": 587, "highest_NQR_line_MHz": 173}, "C1": {"Vzz_1e21_V_per_m2": 0.49, "asymmetry": 0.44}, "C2": {"Vzz_1e21_V_per_m2": 2.45, "asymmetry": 0.04}, "C3": {"Vzz_1e21_V_per_m2": 0.51, "asymmetry": 0.26}, "C4": {"Vzz_1e21_V_per_m2": 0.44, "asymmetry": 0.37}, "N1": {"Vzz_1e21_V_per_m2": 6.75, "asymmetry": 0.54, "isotope": "14N", "quadrupole_coupling_size_MHz": 3.34, "highest_NQR_line_MHz": 2.95}, "N2": {"Vzz_1e21_V_per_m2": -7.88, "asymmetry": 0.19, "isotope": "14N", "quadrupole_coupling_size_MHz": 3.89, "highest_NQR_line_MHz": 3.1}, "N3": {"Vzz_1e21_V_per_m2": -0.81, "asymmetry": 0.39, "isotope": "14N", "quadrupole_coupling_size_MHz": 0.401, "highest_NQR_line_MHz": 0.34}, "N4": {"Vzz_1e21_V_per_m2": 2.48, "asymmetry": 0.87, "isotope": "14N", "quadrupole_coupling_size_MHz": 1.22, "highest_NQR_line_MHz": 1.18}, "H1": {"Vzz_1e21_V_per_m2": 2.74, "asymmetry": 0.03, "isotope": "2H", "quadrupole_coupling_size_MHz": 0.19, "highest_NQR_line_MHz": 0.144}, "H2": {"Vzz_1e21_V_per_m2": 2.78, "asymmetry": 0.03, "isotope": "2H", "quadrupole_coupling_size_MHz": 0.192, "highest_NQR_line_MHz": 0.146}, "H3": {"Vzz_1e21_V_per_m2": 2.81, "asymmetry": 0.03, "isotope": "2H", "quadrupole_coupling_size_MHz": 0.194, "highest_NQR_line_MHz": 0.147}, "H4": {"Vzz_1e21_V_per_m2": 2.76, "asymmetry": 0.02, "isotope": "2H", "quadrupole_coupling_size_MHz": 0.191, "highest_NQR_line_MHz": 0.144}, "H5": {"Vzz_1e21_V_per_m2": 2.81, "asymmetry": 0.03, "isotope": "2H", "quadrupole_coupling_size_MHz": 0.194, "highest_NQR_line_MHz": 0.147}, "H6": {"Vzz_1e21_V_per_m2": 2.79, "asymmetry": 0.04, "isotope": "2H", "quadrupole_coupling_size_MHz": 0.193, "highest_NQR_line_MHz": 0.146}, "H7": {"Vzz_1e21_V_per_m2": 2.73, "asymmetry": 0.02, "isotope": "2H", "quadrupole_coupling_size_MHz": 0.189, "highest_NQR_line_MHz": 0.143}, "H8": {"Vzz_1e21_V_per_m2": 2.83, "asymmetry": 0.03, "isotope": "2H", "quadrupole_coupling_size_MHz": 0.195, "highest_NQR_line_MHz": 0.148}, "H9": {"Vzz_1e21_V_per_m2": 2.78, "asymmetry": 0.03, "isotope": "2H", "quadrupole_coupling_size_MHz": 0.192, "highest_NQR_line_MHz": 0.146}}}, "structure": {"cell": {"a": 6.589, "b": 6.842, "c": 8.566, "alpha": 98.18, "beta": 97.39, "gamma": 102.18}, "sites": [["Sb", "2i", 0.1426, 0.3401, 0.0063], ["C", "2i", 0.0663, 0.7777, 0.3929], ["C", "2i", 0.2201, 0.7164, 0.2865], ["C", "2i", 0.3461, 0.585, 0.3679], ["C", "2i", 0.3708, 0.9056, 0.2572], ["N", "2i", 0.0613, 0.8605, 0.8652], ["N", "2i", 0.1009, 0.5987, 0.1334], ["N", "2i", 0.2012, 0.7808, 0.8328], ["N", "2i", 0.3308, 0.6995, 0.8041], ["H", "2i", -0.0232, 0.875, 0.3378], ["H", "2i", 0.0437, 0.3569, 0.5877], ["H", "2i", 0.151, 0.8635, 0.5087], ["H", "2i", 0.2429, 0.4436, 0.3833], ["H", "2i", 0.284, 1.0041, 0.2015], ["H", "2i", 0.4268, 0.6651, 0.4863], ["H", "2i", 0.4655, 0.5475, 0.299], ["H", "2i", 0.4655, 0.9939, 0.3689], ["H", "2i", 0.4771, 0.8621, 0.1777]], "relaxed_in": "r²SCAN+rVV10", "starting_structure": "a measured one from the Crystallography Open Database"}, "ground_state": {"method": "r²SCAN+rVV10", "program": "dft", "energy_above_hull_meV_per_atom": 255, "magnetic_order": "none"}, "notes_on_the_results": {"notes": ["By Löwdin's projections, Sb's p orbital along the axis of Vzz holds 0.97 electrons, and the two across it 0.60 each on average. These counts move charge from anions to cations, so they compare only between sites with like neighbours, and to about 0.03 electron. In our tests such counts followed large changes of a gradient, but not always those of about 10%.", "Where the asymmetry is near 1, Vzz's sign and axis say little.", "The remaining notes are on the crystal's structure and ground state.", "Its volume ends 6% smaller than in the measured structure from which it began. The calculation leaves out thermal and zero-point expansion."]}, "run_times": {"this_property": ["r²SCAN+rVV10 single point with electric field gradients (36 atoms, 120 k-points): 10 s on 16 vCPUs (AMD EPYC).", "r²SCAN+rVV10 single point (36 atoms, 120 k-points): 23 s on 16 vCPUs (AMD EPYC).", "Together these used 8.8 vCPU-minutes."]}}